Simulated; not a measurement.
{"film": "amorphous In–Ga–Zn oxide (In:Ga:Zn = 2:1:1)", "defect": "one added H", "method": "Plane-wave PAW DFT in VASP 6.6.1, with the potentials In_d, Ga_d_GW, Zn, O and H, at 450 eV, in a periodic amorphous cell of about 72 metal atoms, made self-consistent at the one k-point (¼, ¼, ¼). Each run begins with a rough one in PBEsol, which in a charged cell gives a BRMIX warning, as it starts from neutral atoms. Every run is a single point at a structure that r²SCAN relaxed in our DFT code, in a cell that a learned potential had quenched. A defect's structure is a minimum from a search about one site. It needn't be the lowest there, nor its charge the stable one. The cell has one defect for about 100 O, and a uniform background cancels any charge. Its O are matched to the perfect film's by the least movement, which also names any vacant site, and a distance from the defect is from the nearest of that site and its H. The O K edge is the absorption of X-rays by one O's 1s electron, in the dipole approximation, as the mean of three polarisations. The cell is made self-consistent, without spin, with a whole 1s electron or half of one taken from that O and from the cell, in the meta-GGA r²SCAN or LAK. With that density held, the empty levels are found at four special k-points. A line's energy is its level, plus the cost in total energy of the whole hole in the same functional, plus one constant for each method, which puts crystalline ZnO's highest peak at 537.6 eV, the median of seven published spectra, which span 1.1 eV. Lines are Gaussians, 1 eV wide at half height, and there are no vibrations or excitations of a second electron. Everything is for 528 to 548 eV. The edge is where the cross-section first reaches 0.25 Mb, the mean energy is weighted by it, and a peak is a maximum that stands out by 3% of the highest. An initial-state shift is the depth of r²SCAN's 1s level with no hole, less the mean in the perfect cell. For that, the levels of the half of the atoms that lie furthest from the defect are aligned with the perfect cell's. The O is the hydroxyl's, or at a vacancy the one within 4 Å whose level the vacancy changes most, up or down. It's compared with the O at the same site of the perfect film. A film's spectrum would be the mean over all its O. The initial-state shifts aren't corrected for the charged defect's periodic images or background. In, Ga and Zn count as bonded to O within 2.65, 2.35 and 2.5 Å, and to H within 2.45, 2.2 and 2.25, and H to O within 1.3.", "film's_making": "The film is modelled by 8 cubic, periodic and stoichiometric cells of 171 atoms, with no surface and no hydrogen of their own. A learned potential cooled each from a melt, at 10 K/ps from 1,900 to 700 K, at no pressure. r²SCAN relaxed the cells to zero pressure, though a cube keeps a shear stress of about 1 GPa, and aged them: it put a vacancy (neutral, and +2) or a proton at each O, or a hydride beside each metal atom, relaxed, undid that and relaxed again, and kept any form that was over 0.04 eV lower with no O–O or metal–metal bond. A wider search can still find lower ones. A sputtered or ALD film isn't made so, and its structure may differ.", "known_errors": "At three sites in r²SCAN with a whole hole, a 3×3×3 mesh in place of the four k-points changed the cross-section by 1% on average, and moved the edge and peaks by at most 0.1 eV, though a faint peak can come or go. No larger cell was tried, and no second code has repeated a spectrum.", "lab_check": "Six measured peaks of crystalline β-Ga₂O₃, In₂O₃ and Mg(OH)₂ were compared with our nearest ones. On the scale that we had fixed beforehand, from the highest peaks of ZnO and MgO, r²SCAN's with a whole hole were 1.0 eV off on average, or 30% of the peaks' spacing, which misses our bar of 15%. That matched different peaks of MgO, so after seeing the spectra we set the scale here on ZnO alone. On it the miss is 0.5 eV (15%) with a whole hole in either functional, which is no fresh test. Half a hole does as well on the oxides, but gives no separate first peak in the hydroxide. The heights weren't checked, and we found no measured spectrum of a film like these or of a defect.", "series": "O K edges: added H atoms in amorphous In–Ga–Zn oxide (In:Ga:Zn = 2:1:1)", "cell": {"name": "cell 4, site 159", "atoms_with_no_defect": "In36 Ga18 Zn18 O99", "side_Å": 13.0, "film's_density_g/cm³": 6.1}, "charge": "+1", "hydrogen_is": "a hydroxyl", "atoms_within_4_Å_of_the_defect_or_described_below,_by_their_numbers_in_this_cell,_xyz_in_Å": "H 171: 0.00 0.00 0.00; O 138: -0.02 0.40 0.90; O 83: 0.13 -0.69 -1.58; Zn 67: 0.79 -0.88 2.19; In 20: -1.90 1.18 1.22; In 34: 2.03 -1.30 -0.99; Ga 49: 0.26 0.96 -2.48; O 159: -2.71 -0.64 0.02; O 152: 1.07 2.20 -1.38; O 166: 2.51 -0.85 0.99; O 93: 0.11 -2.55 1.43; In 17: -1.69 -2.52 0.49; In 4: -2.17 -0.91 -2.23; O 142: -1.63 1.07 -2.77; Zn 59: 3.06 0.90 1.41; O 86: -0.66 2.89 2.04; In 14: 0.84 3.54 0.55; O 111: 3.22 0.13 -1.89; O 103: 2.19 2.51 1.89; O 140: -3.08 2.43 0.13; O 153: -2.17 -2.98 -1.45", "O": "atom 138", "is": "a hydroxyl's O", "neighbours_(and_how_many_O_each_metal_has)": "Zn at 1.98 Å (5 O), In at 2.06 Å (5 O); H at 0.985 Å", "from_the_defect_Å": 0.98, "in_the_perfect_film": "Zn at 1.97 Å (5 O), In at 2.10 Å (5 O), In at 2.21 Å (5 O), In at 2.48 Å (5 O)", "moved_from_there_Å": 0.76, "initial-state_shift_in_r²SCAN_eV": 0.24, "of_which_the_change_from_the_perfect_film_eV": 0.5, "absorption_in_the_perfect_film": {"cross-section_in_Mb_at_every_0.5_eV_from_528_eV": {"r²SCAN, whole hole": "0.00 0.00 0.00 0.00 0.02 0.06 0.18 0.43 0.74 0.93 0.85 0.71 0.57 0.55 0.68 0.84 0.85 0.75 0.64 0.57 0.51 0.41 0.38 0.42 0.49 0.51 0.47 0.46 0.46 0.51 0.57 0.57 0.55 0.51 0.48 0.47 0.45 0.39 0.33 0.31 0.30", "r²SCAN, half a hole": "0.00 0.00 0.00 0.01 0.05 0.12 0.25 0.46 0.75 0.96 0.95 0.74 0.58 0.67 0.88 0.99 0.97 0.87 0.80 0.75 0.60 0.49 0.49 0.55 0.58 0.55 0.52 0.51 0.54 0.61 0.66 0.69 0.67 0.62 0.61 0.58 0.50 0.42 0.38 0.35 0.34", "LAK, whole hole": "0.00 0.00 0.00 0.00 0.02 0.07 0.21 0.47 0.77 0.89 0.80 0.68 0.54 0.54 0.70 0.82 0.79 0.70 0.62 0.56 0.49 0.39 0.36 0.40 0.46 0.48 0.46 0.45 0.46 0.50 0.55 0.56 0.55 0.50 0.47 0.46 0.44 0.37 0.31 0.30 0.30"}, "peaks_in_eV_(and_Mb)": {"r²SCAN, whole hole": "532.5 (0.93), 535.8 (0.87), 540.3 (0.52), 543.2 (0.58)", "r²SCAN, half a hole": "532.7 (0.99), 535.6 (1.00), 539.9 (0.58), 543.5 (0.69)", "LAK, whole hole": "532.4 (0.89), 535.6 (0.83), 540.4 (0.48), 543.7 (0.56)"}, "edge_eV": {"r²SCAN, whole hole": 531.16, "r²SCAN, half a hole": 530.99, "LAK, whole hole": 531.08}, "mean_energy_eV": {"r²SCAN, whole hole": 538.56, "r²SCAN, half a hole": 538.64, "LAK, whole hole": 538.53}}, "absorption_with_the_defect": {"cross-section_in_Mb_at_every_0.5_eV_from_528_eV": {"r²SCAN, whole hole": "0.00 0.00 0.00 0.00 0.00 0.00 0.01 0.02 0.07 0.15 0.28 0.46 0.56 0.56 0.56 0.58 0.68 0.77 0.87 1.01 1.16 1.23 1.04 0.84 0.83 0.79 0.73 0.76 0.75 0.64 0.59 0.57 0.52 0.42 0.34 0.30 0.28 0.30 0.34 0.34 0.33", "r²SCAN, half a hole": "0.00 0.00 0.00 0.00 0.00 0.00 0.02 0.05 0.10 0.17 0.29 0.43 0.51 0.56 0.52 0.51 0.55 0.61 0.67 0.69 0.73 0.86 0.92 0.98 1.12 1.10 1.12 1.23 1.12 0.91 0.87 0.84 0.72 0.57 0.47 0.39 0.38 0.42 0.41 0.39 0.40", "LAK, whole hole": "0.00 0.00 0.00 0.00 0.00 0.00 0.00 0.02 0.06 0.13 0.26 0.44 0.55 0.57 0.57 0.57 0.66 0.77 0.85 1.01 1.18 1.22 1.02 0.82 0.79 0.77 0.71 0.73 0.73 0.63 0.57 0.57 0.53 0.44 0.35 0.31 0.28 0.30 0.33 0.34 0.32"}, "peaks_in_eV_(and_Mb)": {"r²SCAN, whole hole": "538.4 (1.23), 541.7 (0.77)", "r²SCAN, half a hole": "534.5 (0.56), 540.1 (1.13), 541.5 (1.23)", "LAK, whole hole": "538.3 (1.23)"}, "edge_eV": {"r²SCAN, whole hole": 532.9, "r²SCAN, half a hole": 532.85, "LAK, whole hole": 532.95}, "mean_energy_eV": {"r²SCAN, whole hole": 539.57, "r²SCAN, half a hole": 540.25, "LAK, whole hole": 539.59}}, "change_from_the_perfect_film_eV": {"edge": {"r²SCAN, whole hole": 1.74, "r²SCAN, half a hole": 1.85, "LAK, whole hole": 1.87}, "mean energy": {"r²SCAN, whole hole": 1.01, "r²SCAN, half a hole": 1.61, "LAK, whole hole": 1.06}}, "run_times": ["r²SCAN ground state, with core levels and field gradients, in VASP, 2 runs (171 to 172 atoms): 772 to 796 s each on 16 vCPUs (AMD EPYC).", "r²SCAN single point with a core hole, and its absorption at that density, in VASP, 2 runs (171 to 172 atoms): 1,564 to 2,535 s each on 16 vCPUs (AMD EPYC).", "r²SCAN single point with half a core hole, and its absorption at that density, in VASP, 2 runs (171 to 172 atoms): 1,777 to 2,044 s each on 16 vCPUs (AMD EPYC, Intel Xeon).", "LAK single point with a core hole, and its absorption at that density, in VASP, 2 runs (171 to 172 atoms): 1,786 to 2,592 s each on 16 vCPUs (Intel Xeon).", "LAK ground state, with core levels and field gradients, in VASP, 2 runs (171 to 172 atoms): 632 to 849 s each on 16 vCPUs (AMD EPYC, Intel Xeon)."]}